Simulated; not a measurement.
{"formula": "CsN3O4", "space_group": "Pca2_1", "property": "relaxed structure and formation energy", "method": {"name": "r²SCAN", "program": "dft", "known_error": "On oxides and halides in our tests, it missed measured formation enthalpies by 0.07 eV per atom and volumes by 1% on average. Its competing phases and elements may have used any of our builds. Put on one zero, their energies agreed within 0.13 meV per atom in nine of ten, but about one magnetic run in fifty ended in another state."}, "notes": ["The hull is built from a list of measured and predicted phases of these elements, in the same method. Most of those were relaxed by a learned potential and then loosely by DFT, which in a few left the potential's cell as it was.", "A label such as Cs1 counts that element's sites, in the structure's order.", "The formation energy is relative to bcc Cs, N₂ molecules and O₂ molecules.", "Our list of phases has no other structure of this formula, so none was compared.", "The gap in r²SCAN is typically 20 to 30% too narrow, by our tests."], "structure": {"cell": {"a": 14.88, "b": 7.783, "c": 9.088}, "sites": [["Cs", "4a", 0.0396, 0.0737, 0], ["Cs", "4a", 0.1555, 0.4274, 0.4021], ["N", "4a", 0.0616, 0.6581, 0.9045], ["N", "4a", 0.089, 0.5894, 0.774], ["N", "4a", 0.1089, 0.604, 0.0256], ["N", "4a", 0.1993, 0.0715, 0.6844], ["N", "4a", 0.199, 0.9392, 0.3413], ["N", "4a", 0.2138, 0.9566, 0.7959], ["O", "4a", 0.0327, 0.609, 0.6741], ["O", "4a", 0.1022, 0.7022, 0.1317], ["O", "4a", 0.1184, 0.1093, 0.671], ["O", "4a", 0.1377, 0.0394, 0.309], ["O", "4a", 0.1475, 0.4643, 0.0322], ["O", "4a", 0.1631, 0.525, 0.7527], ["O", "4a", 0.1883, 0.8188, 0.4278], ["O", "4a", 0.2428, 0.1269, 0.1005]], "relaxed_in": "r²SCAN", "before_relaxation": {"source": "a measured one from the Crystallography Open Database", "space_group": "Pca2_1", "cell": {"a": 14.818, "b": 7.74, "c": 9.059}, "sites": [["Cs", "4a", 0.0392, 0.0752, 0], ["Cs", "4a", 0.1558, 0.426, 0.4071], ["N", "4a", 0.0597, 0.6588, 0.9094], ["N", "4a", 0.0887, 0.5916, 0.779], ["N", "4a", 0.1067, 0.6049, 0.032], ["N", "4a", 0.199, 0.0732, 0.689], ["N", "4a", 0.1995, 0.9368, 0.3456], ["N", "4a", 0.212, 0.9571, 0.8005], ["O", "4a", 0.0354, 0.6179, 0.6771], ["O", "4a", 0.0971, 0.7015, 0.1387], ["O", "4a", 0.1182, 0.1096, 0.6704], ["O", "4a", 0.1369, 0.0361, 0.3101], ["O", "4a", 0.1468, 0.464, 0.0394], ["O", "4a", 0.1624, 0.5204, 0.76], ["O", "4a", 0.1898, 0.8173, 0.4319], ["O", "4a", 0.2419, 0.1342, 0.1093]]}}, "values": {"formation_energy_eV_per_atom": -0.458, "energy_above_hull_meV_per_atom": 248, "cohesive_energy_eV_per_atom": 3.76, "band_gap_eV": 3.39, "gap_is_direct": true, "least_direct_gap_eV": 3.39, "density_g_per_cm3": 3.02, "volume_Å3_per_atom": 16.45, "magnetic_order": "none", "dimensions_of_bonding": 3, "is_polar": true, "nearest_neighbours_Å": {"N–O": 1.23, "N–N": 1.36, "Cs–O": 3.09}, "neighbours": {"Cs1": "9 O at 3.12 to 3.55 Å and 2 N at 3.31 and 3.37 Å [3 more N at 3.72 to 3.83 Å]", "Cs2": "11 O at 3.09 to 3.52 Å and 1 N at 3.30 Å [4 more N at 3.74 to 3.83 Å]", "N1": "2 N at 1.36 and 1.37 Å (115° apart) and 2 Cs at 3.30 and 3.37 Å", "N2, N3, N4 and N5": "2 O at 1.23 to 1.25 Å and 1 N at 1.36 to 1.37 Å", "N6": "2 N at 1.37 Å (116° apart) and 1 Cs at 3.31 Å", "O1, O3, O4 and O5": "1 N at 1.23 to 1.25 Å and 3 Cs at 3.12 to 3.52 Å", "O2, O6 and O8": "1 N at 1.23 Å and 2 Cs at 3.12 to 3.35 Å", "O7": "1 N at 1.23 Å and 2 Cs at 3.09 and 3.55 Å"}, "lowest_mixture_of_other_formulas": [{"formula": "CsNO3", "space_group": "P3_1", "share_of_atoms": 0.625, "formation_energy_eV_per_atom": -1.072}, {"formula": "N2", "space_group": "Pa-3", "share_of_atoms": 0.188, "formation_energy_eV_per_atom": -0.016, "structure_is_from": "the Materials Project"}, {"formula": "N2O4", "space_group": "Im-3", "share_of_atoms": 0.188, "formation_energy_eV_per_atom": -0.176, "structure_is_from": "the Materials Project"}], "energy_above_that_mixture_meV_per_atom": 248}, "measured": ["Measured at 233 K: a = 14.818 Å, b = 7.740 Å and c = 9.059 Å (Journal of the American Chemical Society, 1997; COD 4117034). The relaxed volume is 1.3% larger. In the measured cell, the relaxed fractional coordinates put every atom within 0.09 Å of its measured place.", "Measured on CsN(NO2)2 (phase not stated): density 3.05 g/cm³.", "Measured on CsN(NO2)2 (phase not stated): formation enthalpy -273.55 kJ/mol, or -0.35439 eV/atom.", "Measured on CsN(NO2)2 (phase not stated): formation enthalpy -273.55 kJ/mol."], "notes_on_the_results": {"notes": ["DFT reaches this structure both by itself and after a learned potential has taken the relaxation's first steps. No distortion of lower symmetry was looked for, except any that an order of spins or orbitals brings, so the crystal may be unstable against one.", "No moments survive from a start with parallel spins.", "The band gap is direct, at Γ."]}, "run_times": {"relaxation_and_ground_state": ["The learned potential PET-MAD, first guess at the structure, which DFT may not use (64 atoms): 32 s on 4 vCPUs (AMD EPYC).", "r²SCAN single point, 3 runs (64 atoms): from 18 s (12 k-points, spin-polarised) to 36 s (48 k-points) on 16 vCPUs, summing to 78 s.", "r²SCAN relaxation, 2 runs (64 atoms, 8 steps): 29 s (8 k-points) and 38 s (12 k-points) on 16 vCPUs (AMD EPYC).", "r²SCAN single point with band energies, 2 runs (64 atoms, 12 k-points): 22 s (bands at 11 k-points) and 36 s (bands at 28 k-points) on 16 vCPUs (AMD EPYC).", "Together these used 56 vCPU-minutes."]}}